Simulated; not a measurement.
{"formula": "Ir3Si7", "space_group": "Im-3m", "property": "band gap under pressure", "method": {"name": "r²SCAN, from cells of slightly less and more volume with the shape and atoms relaxed, at 0 K", "program": "dft", "known_error": "In our tests of r²SCAN on nine mostly stiff crystals without moments, the gap's dE/d ln V was on average 1.0 eV from the measured one and its dE/dP 7 meV per GPa, though a soft crystal's error per GPa can be many times that."}, "notes": ["The slopes leave out spin–orbit coupling, which can change them.", "The remaining notes are on the crystal's structure and ground state.", "In an intermetallic compound, boride, carbide or silicide of a transition metal, the gap in r²SCAN can be too wide as well as too narrow."], "caution": "Some of these results are doubtful; see the notes after them.", "structure": {"cell": {"a": 8.39}, "sites": [["Ir", "12e", 0.3385, 0, 0], ["Si", "12d", 0.25, 0, 0.5], ["Si", "16f", 0.1684, 0.1684, 0.1684]], "relaxed_in": "r²SCAN", "starting_structure": "a guess, made by putting other elements into another crystal's structure, and relaxing or resizing it with learned potentials"}, "values": {"gap_slope_with_pressure_meV_per_GPa": 4.8, "gap_slope_with_log_volume_eV": -0.98, "least_direct_gap_slope_with_log_volume_eV": -0.82, "hydrostatic_bulk_modulus_GPa": 206}, "ground_state": {"method": "r²SCAN", "program": "dft", "energy_above_hull_meV_per_atom": 60, "band_gap_eV": 0.52, "band_gap_with_spin_orbit_eV": 0.48, "magnetic_order": "none"}, "notes_on_the_results": {"notes": ["With 2% less and more volume (steps of 0.02 in ln V), and the shape and atoms relaxed, the pressure changes by +4.31 and −3.93 GPa, which is a bulk modulus of 206 GPa.", "The r²SCAN gap changes by +19 meV when squeezed and by −20 meV when stretched, so dE/d ln V is −0.98 eV and dE/dP is 4.8 meV per GPa.", "The least direct gap changes by +16 meV when squeezed and by −17 meV when stretched, so its dE/d ln V is −0.82 eV and its dE/dP is 4.0 meV per GPa.", "A slope of under 1 eV in the volume is within the method's error, so even its sign is unsure."]}, "run_times": {"this_property": ["r²SCAN relaxation in a fixed cell, 3 runs (20 atoms, 5×5×5 k-mesh): from 8 s (3 steps) to 9 s (4 steps) on 16 vCPUs (AMD EPYC), summing to 25 s.", "r²SCAN single point with band energies, 3 runs (20 atoms, 5×5×5 k-mesh, bands at 11 k-points): 9 to 11 s each on 4 vCPUs (AMD EPYC), summing to 30 s.", "Together these used 8.7 vCPU-minutes."]}}